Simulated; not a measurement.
{"series": "CH3CH2NHCH3*, on the clean faces of conductors", "what_changes": "the face", "about": "These values are gathered from the members' own records, and the series may have further members that aren't given here. A pair of members is compared in the methods that have both. The methods disagree on it if two put it in opposite orders, each by more than any stated margin, and it's otherwise too close to tell if one is within that margin. Signs are counted likewise. A percentage is null where the mean size is within the margin. Agreement between methods doesn't show that they're right.", "quantities": [{"quantity": "the energy of CH3CH2NHCH3(g) → CH3CH2NHCH3*, in eV", "methods_and_checks": ["Plane-wave PAW DFT. rev-vdW-DF2 made the structures and vibrations, from starts that learned potentials proposed, and r²SCAN+rVV10, optB88-vdW and RPBE are single points on those structures. optB88-vdW is close kin to rev-vdW-DF2, so their agreement shows little, and RPBE has no dispersion, so it binds large fragments too weakly. A star marks what is adsorbed. Each fragment is alone in its cell on a clean face, where a film that grows is crowded and rough. Energies are electronic, with no zero-point energy unless they say so. Against 9 binding energies of H, O and small molecules on Ru, Rh and Ir, derived from measurements, the mean absolute error was 0.33 eV (29% of the mean size) in rev-vdW-DF2, 0.49 (43%) in r²SCAN+rVV10, 0.33 (29%) in optB88-vdW and 0.29 (25%) in RPBE. In rev-vdW-DF2, all of them were too strong. RPBE's error is mostly that of NH₃ and two alkanes, which it binds too weakly or not at all. In rev-vdW-DF2, 7 differences between them of over 0.2 eV (0.61 on average) were 25% off, and 100% had the right sign. So rev-vdW-DF2 missed our pass mark (0.2 eV and 25%, with differences under 50% off and 85% right in sign). Trends between faces are barely tested. No measured case had a halogen, a precursor or a large ligand, or was on Mo or a compound."], "members": [{"member": "CoSi₂(110)", "rev-vdW-DF2": -1.24, "r²SCAN+rVV10": -1.36, "optB88-vdW": -1.31, "RPBE": -0.43}, {"member": "Ir(111)", "rev-vdW-DF2": -1.57, "r²SCAN+rVV10": -1.83, "optB88-vdW": -1.61, "RPBE": -0.37}, {"member": "Ni(111)", "rev-vdW-DF2": -1.21, "r²SCAN+rVV10": -1.34, "optB88-vdW": -1.29, "RPBE": -0.14}, {"member": "NiSi(111)", "rev-vdW-DF2": -1.58, "r²SCAN+rVV10": -1.8, "optB88-vdW": -1.6, "RPBE": -0.66}, {"member": "Rh(111)", "rev-vdW-DF2": -1.43, "r²SCAN+rVV10": -1.66, "optB88-vdW": -1.49, "RPBE": -0.26}, {"member": "Ru(0001)", "rev-vdW-DF2": -1.42, "r²SCAN+rVV10": -1.64, "optB88-vdW": -1.46, "RPBE": -0.25}, {"member": "Ru(10-15)", "rev-vdW-DF2": -1.77, "r²SCAN+rVV10": -2.06, "optB88-vdW": -1.78, "RPBE": -0.65}, {"member": "δ-Ni₂Si(100)", "rev-vdW-DF2": -1.56, "r²SCAN+rVV10": -1.76, "optB88-vdW": -1.6, "RPBE": -0.62}], "agreement": {"margin": 0.05, "all methods but RPBE": {"on_each_member's_sign": {"agree": 8, "disagree": 0}, "on_each_pair's_order": {"agree": 23, "disagree": 0, "too_close_to_tell": 5}}, "all methods": {"on_each_member's_sign": {"agree": 8, "disagree": 0}, "on_each_pair's_order": {"agree": 18, "disagree": 4, "too_close_to_tell": 6}}, "r²SCAN+rVV10 against rev-vdW-DF2": {"on_each_member's_sign": {"agree": 8, "disagree": 0}, "on_each_pair's_order": {"agree": 23, "disagree": 0, "too_close_to_tell": 5}, "mean_difference": -0.209, "mean_absolute_difference_as_percent_of_the_mean_size": 14.2, "mean_absolute_difference_in_changes_between_members_as_percent_of_their_mean_size": 31.1}, "optB88-vdW against rev-vdW-DF2": {"on_each_member's_sign": {"agree": 8, "disagree": 0}, "on_each_pair's_order": {"agree": 23, "disagree": 0, "too_close_to_tell": 5}, "mean_difference": -0.045, "mean_absolute_difference_as_percent_of_the_mean_size": 3.1, "mean_absolute_difference_in_changes_between_members_as_percent_of_their_mean_size": 12.9}, "RPBE against rev-vdW-DF2": {"on_each_member's_sign": {"agree": 8, "disagree": 0}, "on_each_pair's_order": {"agree": 18, "disagree": 3, "too_close_to_tell": 7}, "mean_difference": 1.05, "mean_absolute_difference_as_percent_of_the_mean_size": 71.3, "mean_absolute_difference_in_changes_between_members_as_percent_of_their_mean_size": 76.1}}}]}